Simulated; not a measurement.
{"material": "amorphous Ti₄₀La₃₄Al₂₆ oxide", "nominal_atomic_percent": {"Al": 9.63, "La": 12.59, "O": 62.96, "Ti": 14.81}, "how_its_cells_were_made": "The learned potential PET-MAD-S 1.6 cooled 6 melts of about 99 atoms (starting temperature 3500 to 4200 K) at 78 to 92 K/ps, with its pressure corrected to DFT's, to 45% of their starting temperature, and then to 300 K in a few ps. VASP, in r²SCAN+rVV10 without spin, then relaxed each glass's atoms and volume at 0 K. Springs kept the hot anions from pairing. So fast a quench leaves more disorder than a real glass has, and the composition may really crystallise or unmix.", "cell": "Number 2 of 6. One cell's values scatter about the glass's.", "atoms_in_the_cell": {"Al": 9, "La": 13, "O": 63, "Ti": 15}, "structure": {"method": "A learned potential's quench, last relaxed in r²SCAN+rVV10 by our DFT code.", "cubic_cell_side_angstrom": 10.908, "positions_angstrom": {"Al": [[2.32, 2.4, 0.2], [9.1, 10.9, 7.98], [7.56, 2.48, 4.56], [3.59, 8.37, 4.34], [3.84, 9.07, 10.12], [9.23, 10.81, 4.81], [4.6, 8.15, 6.99], [6.26, 10.14, 7.79], [10.47, 0.6, 2.28]], "La": [[10.87, 2.61, 8.85], [6.07, 5.19, 5.69], [5.26, 3.96, 1.31], [6.44, 7.05, 9.37], [9.21, 5.31, 3.43], [8.59, 8.01, 6.11], [3.93, 0.03, 2.17], [1.05, 6.09, 5.99], [0.6, 8.38, 2.88], [6.51, 7.61, 2.6], [1.75, 10.72, 5.76], [3.58, 5.1, 8.8], [6.99, 2.84, 8.91]], "O": [[6.67, 0.35, 6.39], [7.86, 6.05, 7.56], [7.83, 9.75, 8.44], [1.8, 3.94, 7.74], [4.9, 9.11, 8.55], [0.18, 4.02, 4.58], [5.93, 4.81, 9.81], [8.41, 4.0, 5.26], [10.3, 7.15, 7.65], [4.12, 7.24, 10.11], [4.14, 10.81, 10.44], [8.67, 6.47, 10.16], [7.27, 5.53, 1.45], [2.91, 4.7, 5.42], [5.69, 1.5, 1.39], [7.51, 6.59, 4.41], [4.53, 0.54, 5.07], [6.28, 2.77, 5.76], [4.69, 6.88, 4.55], [3.34, 8.82, 6.03], [4.34, 3.29, 7.13], [0.61, 10.54, 1.21], [0.32, 5.76, 9.66], [10.01, 4.88, 1.18], [10.49, 8.73, 10.19], [10.19, 4.45, 7.16], [7.23, 8.45, 0.33], [9.1, 1.64, 4.9], [9.63, 10.26, 6.42], [5.01, 6.5, 7.43], [10.38, 0.24, 9.22], [3.7, 8.79, 1.07], [7.57, 3.0, 0.36], [0.95, 9.24, 7.41], [2.08, 9.15, 9.78], [0.18, 2.19, 2.53], [2.84, 2.17, 1.85], [8.97, 4.08, 9.44], [3.09, 1.17, 7.32], [5.14, 9.3, 3.63], [2.87, 5.15, 0.13], [2.33, 2.11, 4.68], [8.73, 1.74, 7.95], [7.95, 9.62, 4.38], [7.63, 3.2, 2.92], [6.84, 0.94, 3.73], [8.84, 0.57, 1.66], [2.13, 4.66, 2.72], [10.61, 10.54, 3.77], [4.93, 4.33, 3.64], [3.82, 2.69, 10.11], [0.95, 3.4, 10.88], [6.13, 8.88, 6.37], [1.38, 6.96, 1.12], [1.84, 1.07, 9.99], [2.29, 7.1, 3.98], [10.35, 7.13, 4.65], [2.18, 6.9, 7.93], [9.3, 7.67, 1.93], [4.46, 6.27, 2.0], [0.51, 2.03, 6.54], [2.49, 9.71, 3.68], [5.48, 0.9, 8.36]], "Ti": [[2.57, 3.04, 6.42], [7.42, 1.68, 1.88], [3.72, 1.11, 9.18], [3.53, 5.49, 3.78], [8.44, 4.71, 0.3], [9.45, 5.65, 8.39], [8.98, 8.05, 0.23], [0.88, 5.25, 0.33], [0.92, 8.0, 8.6], [5.1, 1.53, 6.45], [0.68, 10.32, 10.31], [6.24, 10.39, 4.75], [3.25, 6.93, 0.85], [10.08, 3.11, 5.76], [1.62, 2.98, 3.24]]}}, "density": {"method": "The volume that VASP's r²SCAN+rVV10 gave after the learned potential's quench.", "known_error": "It was 4% from the measured density (root mean square) in 45 oxide glasses and dense films.", "g_per_cm3": 4.83}, "thermal_conductivity": {"method": "Calculated by the harmonic theory of Allen and Feldman, in r²SCAN+rVV10 without spin, by our plane-wave PAW DFT code. That relaxed the cell's atoms again at its volume, to 0.003 eV/Å, and found its force constants by perturbation theory, at 500 eV and Γ. They were interpolated to 4×4×4 wavevectors, with the long-ranged forces of the Born charges. A mode's diffusivity sums its couplings to the others by the heat flux, and we gave that sum's delta function a Gaussian's standard deviation of 1.1 meV, which is four spacings of the lower half of the modes. The modes have Bose–Einstein statistics, and the structure is frozen at every temperature. Anharmonicity, the long free paths of sound waves, any electrons' heat and a film's interfaces are left out.", "known_error": "It usually reads low, and it failed its check on films. For about 55 bulk oxide glasses at room temperature, it gave a median 0.8 of the measured value, and 0.65 to 1.1 for eight in ten. About a quarter of those were measured as diffusivities, which we multiplied by our own heat capacities. For 19 oxide and nitride films the median was 0.8 too, but that range was 0.5 to 1.6, and it predicted the changes between one laboratory's films no better than assuming none. In–Zn and In–Ga–Zn oxides read 0.45 to 0.75, and no oxide of Hf or Zr could be checked. Other temperatures are nearly unchecked, and the cold values can be much lower still, as Si₃N₄'s was at 100 K.", "at_300_k_w_per_m_k": 0.911, "along_x_y_and_z_at_300_k_w_per_m_k": [0.888, 0.902, 0.944], "by_temperature_w_per_m_k": {"100 K": 0.421, "150 K": 0.605, "200 K": 0.742, "250 K": 0.841, "300 K": 0.911, "400 K": 1.0, "500 K": 1.05, "600 K": 1.08}}, "dielectric_response": {"method": "Perturbation theory in r²SCAN+rVV10 by our DFT code, on a shifted 2×2×2 mesh, with the ions' part from the harmonic modes at Γ. One soft mode can dominate that part in a cell.", "known_error": "These weren't themselves checked against measurements. In 356 oxide cells both constants were a median 2% above those of a method in VASP, whose static constant erred by about 25% against measured oxides. That one was 1.6 to 1.8 times too high for five of nine films with much La or Zr, and only 0.4 to 0.6 of the four highest measured constants, those of Nb₂O₅, SrTa₂O₆, LaLuO₃ and a bismuth borate.", "electronic_dielectric_constant": 4.26, "static_dielectric_constant": 21.9, "mean_born_charges_e": {"Al": 2.93, "La": 4.25, "O": -2.37, "Ti": 4.53}}, "run_times": ["r²SCAN+rVV10 relaxation, perturbation theory with a field and Allen–Feldman sums in our DFT code (100 atoms): 561 s on 16 vCPUs (AMD EPYC)."]}